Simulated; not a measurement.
{"formula": "ScFe4Sn", "space_group": "F-43m", "property": "optical response and colour of a metal", "method": {"name": "r²SCAN", "program": "dft", "known_error": "In our tests on 21 metals, its reflectance near 633 nm missed the measured one by 4 percentage points in the median, but by 19 to 28 in copper, TiN and AuAl₂, and in an earlier test by 38 in VN."}, "notes": ["The spectrum is that of independent particles, without local fields or spin–orbit coupling. The free electrons' damping isn't calculated, but taken as 0.1 eV. The transitions between bands are smeared by 0.1 eV, and their lifetimes, which would smooth peaks and dips, are left out.", "A reflectance is a flat surface's at normal incidence, and the colour is that of its mirror reflection in daylight. They and ε are means over polarisations. The film is free-standing and has that mean ε, and the sunlight is AM1.5G. The sphere is far smaller than the wavelength, and a value for a range is a mean over photon energy.", "These are the figures of the magnetic order that is given, and can change much with that order. The plasma energy and colour can be far off if the moments are false.", "The lowest plasmon is taken as the first energy at which ε₁ rises through zero with an ε₂ under 2, or under 5 if that zero is sharp. The strongest peak of energy loss can lie far higher. Over 8 eV ε₁ often grazes zero, so the plasmon can be many eV wide, and another zero could have counted. Its energy hasn't been tested against measurement.", "The remaining notes are on the crystal's structure and ground state.", "r²SCAN puts the magnetic metals Cr, Fe and Co too low in energy beside many of their compounds, so one that has been made can seem unstable, most of all where that element is among its competing phases.", "r²SCAN can give a metal moments that are too large, or that the real one lacks, and can choose the wrong order."], "structure": {"cell": {"a": 7.101}, "sites": [["Sc", "4a", 0, 0, 0], ["Fe", "16e", 0.626, 0.626, 0.626], ["Sn", "4c", 0.25, 0.25, 0.25]], "relaxed_in": "r²SCAN", "starting_structure": "a calculated one from the Alexandria database"}, "values": {"unscreened_plasma_energy_of_free_electrons_eV": 3.05, "lowest_plasmon_eV": 15.85, "interband_onset_eV": null, "reflectance_percent": {"450 nm": 51, "550 nm": 54, "633 nm": 61, "650 nm": 59}, "permittivity_at_633_nm": {"ε1": -1.6, "ε2": 29}, "interband_ε2": {"0.5 eV": 92, "0.75 eV": 57, "1 eV": 31, "1.25 eV": 20, "1.5 eV": 24, "2 eV": 27, "3 eV": 16, "5 eV": 7.7}, "plasmonic_quality_−ε1/ε2_at_633_nm": 0.05, "colour_CIELAB": {"L*": 79, "a*": 3, "b*": 4, "C*": 5}, "sunlight_absorbed_by_an_opaque_piece_percent": 43, "daylight_through_a_10_nm_film_percent": 22, "absorption_of_a_small_sphere_in_water_um2_per_um3": {"400 to 700 nm": 14, "700 to 1350 nm": 5.1}, "mean_interband_ε2_from_800_to_2500_nm": 42}, "ground_state": {"method": "r²SCAN", "program": "dft", "energy_above_hull_meV_per_atom": 120, "magnetic_order": "ferromagnetic"}, "notes_on_the_results": {"notes": ["The mean ε₁ first rises through zero at 0.31 eV, but with an ε₂ of 83 that is too damped to count as a plasmon. The lowest zero that is sharp, or has little loss, is the plasmon at 15.85 eV.", "Up to 8 eV, the mean ε₂ of the transitions between bands has local peaks of 95 at 0.5 eV and 29 at 1.8 eV. It is already over 1 at 0.3 eV, the lowest energy that is looked at, so no onset is given. A clear window, in which it stays under 1 just above the plasmon, is looked for only where the plasmon lies under 5 eV.", "The absorption of a small sphere of it in water has no strong, clear peak between 0.5 and 5 eV, but rises to 68 μm² per μm³ by 5 eV. The sphere's plasmon needs ε₁ near −3.5 and a small ε₂."]}, "run_times": {"this_property": ["r²SCAN single point with independent-particle optics (6 atoms, 1,024 k-points, 103 bands, k·p interpolation between the k-points, spin-polarised): 82 s on 4 vCPUs (AMD EPYC)."]}}